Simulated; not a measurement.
{"formula": "Sr5Ga5Bi", "space_group": "P-6m2", "property": "Bader charges", "method": {"name": "r²SCAN, with Bader's analysis of the density", "program": "our DFT code", "known_error": "In our tests on over 100 crystals, our DFT code's and VASP's mean charges of an element differed by 0.01 e in the median, and by about 0.3 e at most, in perchlorates, where our DFT code's match a calculation with all the electrons."}, "notes": ["Sites are numbered by element in the order of the structure's list, and are given only where an element's atoms differ by 0.05 e or more.", "A Bader charge is not an oxidation state: in a salt it's usually smaller, and in an alloy it also counts how the atoms share the space.", "Our own script averages the atoms' charges, and gives any maximum of the density on a bond between two like atoms of a non-metal or metalloid to those atoms.", "Electrons between the atoms, as in an electride, count as an atom's unless the density has a maximum there.", "The values leave out spin–orbit coupling."], "values": {"mean_charges_e": {"Sr": 1.26, "Ga": -0.84, "Bi": -2.08}, "charges_of_unlike_sites_e": {"Sr1": 1.3, "Sr2": 1.24, "Sr3": 1.26, "Ga1": -1.17, "Ga2": -0.62}, "mean_basin_volumes_Å3": {"Sr": 22.0, "Ga": 27.0, "Bi": 61.9}}, "structure": {"cell": {"a": 5.79, "c": 10.565}, "sites": [["Sr", "1a", 0, 0, 0], ["Sr", "2h", "1/3", "2/3", 0.3309], ["Sr", "2i", "2/3", "1/3", 0.2163], ["Ga", "2g", 0, 0, 0.3101], ["Ga", "3k", 0.8234, 0.1766, 0.5], ["Bi", "1c", "1/3", "2/3", 0]], "relaxed_in": "r²SCAN", "starting_structure": "a calculated one, made by putting other elements into a structure from the Materials Project or the Crystallography Open Database and relaxing it with the learned potential PET-OMat"}, "ground_state": {"method": "r²SCAN", "program": "our DFT code", "energy_above_hull_meV_per_atom": 69, "magnetic_order": "none"}, "run_times": {"this_property": ["Our DFT code, r²SCAN single point with Bader charges (11 atoms, 405 k-points): 32 s on 4 vCPUs (AMD EPYC)."]}}